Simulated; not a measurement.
{"material": "A free film of antipolar orthorhombic (Pbca) Hf0.5Zr0.5O2 with (100) faces, 6 layers of cations thick, with its lattice free, bare", "series": ["A free film of antipolar orthorhombic (Pbca) Hf0.5Zr0.5O2 with (100) faces, 6 layers of cations thick, bare. What changes is the strain.", "A free film of Hf0.5Zr0.5O2 with faces that come from the fluorite cube's {100}, 6 layers of cations thick, with its lattice free, bare. What changes is the phase and its face.", "A free film of a compound in the phase antipolar orthorhombic (Pbca) with (100) faces, 6 layers of cations thick, with its lattice free, bare. What changes is the compound."], "method": "Plane-wave PAW DFT in VASP 6.6.1, with static nuclei and a 600 eV cutoff, on a neutral periodic film of Zr6Hf6O24 with 14 Å of vacuum and a dipole correction. It was cut from the crystal's r²SCAN+rVV10 structure (indexed on a cell of 10.023, 5.238 and 5.063 Å at 90.0°, 90.0° and 90.0°), with a face of 5.063 × 5.238 Å at 90.0°. Hf and Zr fill alternate planes, which cross the film. Energies are on a 2×2 k-mesh that is shifted off Γ. Levels are on a 2×2 one with Γ, which can miss a band's edge, and so are HSE06's energies, as differences from r²SCAN+rVV10's. One-shot HSE06 is HSE06's energy and levels on r²SCAN+rVV10's orbitals, without self-consistency. There is no vibrational energy, substrate or electrode. It began as the film that was found at that lattice with the help of the learned potential PET-MAD, whose search is in its own record, and r²SCAN+rVV10 then relaxed its atoms and its face's cell, with steps from PET-MAD. Areas are those before that, and its bonds are compared with the crystal's with that strain undone. Every atom was free, with no symmetry. The other functionals' values are single points on that structure and on its crystal's. By our own marks, a film keeps its phase if at most a twentieth of its middle layers' bonds break, as few are new, and as vectors they lie within 0.35 Å of the crystal's on average. A bond that moves by over 1.2 Å counts as broken.", "known_errors": ["r²SCAN+rVV10's bare surface energies, as means over Wulff shapes, against 17 measured on oxides, nearly all by calorimetry on powders: 28% off on average (our mark is 25%), and 7 are too large in size; the changes between them are 79% off (mark 50%), and 37 of 49 go the right way. This missed our marks. The measurements disagree too: monoclinic ZrO2 has 3.45 J/m² by its heat of solution (Radha et al., 2009), and 1.93 by that of adsorbing water (Drazin and Castro, 2015).", "r²SCAN+rVV10's shifts of the outer atoms, against 18 from diffraction on TiO2, Al2O3, MgO and ZnO: 64% off on average (our mark is 40%), and 12 are too large in size; 16 of 18 have the right sign. This missed our marks.", "The crystals' ionisation energies in HSE06, one-shot or self-consistent, against 9 from photoemission on oxides and GaN: 7% off on average (our mark is 10%), and 3 are too large in size; the changes between them are 71% off (mark 50%), and 24 of 27 go the right way. This missed our marks.", "A search with twice the effort, from another seed, found a lower form, by over 0.02 J/m², in 0 of 40 bare films that keep their phase. The largest gain was 0.00 J/m², or 0% of their mean surface energy.", "The records give the forms so found, but a film with no such start may have missed as much.", "In PBEsol, Quantum ESPRESSO's energies for each area differ from VASP's by 1.1% on average, in 82 of our bare films.", "On average over the 306 of our bare Hf0.5Zr0.5O2 films that had both, one-shot HSE06 differs from self-consistent HSE06 by 0.2% in the energy for each area, +0.05 eV (+0.6%) in the ionisation energy and +0.13 eV (+2.4%) in the gap."], "doubts": ["Some of these results are doubtful; see the notes after them."], "thickness_at_the_crystal's_density_nm": 1.5, "r²SCAN+rVV10_phase": "Of the 40 bonds that its middle has as cut, it has broken 0, and it has made 0 new. As vectors they lie 0.03 Å from the crystal's. The coordination there is 6.9. So it keeps its phase.", "energies": {"about": "The film's energy over that of its crystal, for the area of its two faces, so it's their mean.", "surface_energy_J_per_m2": {"r²SCAN+rVV10": 2.218, "r²SCAN": 1.962, "PBEsol": 1.815, "LDA": 2.052, "one-shot HSE06": 1.828, "HSE06": 1.823, "spread_as_percent_of_the_main_value": 18}, "the_compound's_usual_phase": "monoclinic (P2₁/c)", "the_film's_energy_over_that_phase's_crystal_meV_per_cation": {"r²SCAN+rVV10": 633.6, "r²SCAN": 582.4, "PBEsol": 541.6, "LDA": 593.0, "one-shot HSE06": 559.1, "HSE06": 558.4}, "its_own_crystal's_part_of_that_meV_per_cation": {"r²SCAN+rVV10": 21.6, "r²SCAN": 40.9, "PBEsol": 40.9, "LDA": 26.8, "one-shot HSE06": 54.8, "HSE06": 55.4}}, "r²SCAN+rVV10_stress": {"principal_strains_percent": [1.17, -0.52], "energy_gained_by_freeing_the_lattice_meV_per_cation": 4.5}, "levels_eV": {"the_top's_vacuum_over_the_bottom's": {"r²SCAN+rVV10": 0.0, "r²SCAN": 0.0, "PBEsol": 0.0, "LDA": 0.0, "HSE06": 0.0}, "about_the_edges": "Against the vacuum beside each face. The film's own edges are its last filled and first empty levels, wherever in the film they lie. The crystal's edges are those of the bulk, placed by the mean potential at the middle layers' cations, so they leave out surface states and confinement.", "the_film's_own_edges": {"r²SCAN+rVV10": {"top": {"ionisation_energy": 7.45, "electron_affinity": 3.34}, "bottom": {"ionisation_energy": 7.46, "electron_affinity": 3.35}, "gap": 4.11}, "one-shot HSE06": {"top": {"ionisation_energy": 8.2, "electron_affinity": 2.88}, "bottom": {"ionisation_energy": 8.2, "electron_affinity": 2.89}, "gap": 5.31}, "HSE06": {"top": {"ionisation_energy": 8.17, "electron_affinity": 2.97}, "bottom": {"ionisation_energy": 8.18, "electron_affinity": 2.97}, "gap": 5.21}}, "the_crystal's_edges": {"r²SCAN+rVV10": {"top": {"ionisation_energy": 7.94, "electron_affinity": 3.46}, "bottom": {"ionisation_energy": 7.94, "electron_affinity": 3.47}, "gap": 4.48}, "one-shot HSE06": {"top": {"ionisation_energy": 8.7, "electron_affinity": 2.99}, "bottom": {"ionisation_energy": 8.7, "electron_affinity": 3.0}, "gap": 5.71}, "HSE06": {"top": {"ionisation_energy": 8.7, "electron_affinity": 3.09}, "bottom": {"ionisation_energy": 8.71, "electron_affinity": 3.09}, "gap": 5.62}}}, "r²SCAN+rVV10_structure": {"about": "Coordinations are Hoppe's effective ones, with their weighted bond lengths. An anion's charge is Bader's, with its hydrogens'. A face's anions are those down to 1.2 Å under its outer layer of cations.", "space_group_within_0.05_A": "P2_1", "its_cut_leaves_two_like_faces": true, "the_crystal": {"coordination": 6.9, "bond_A": 2.141, "bader_charge_e": 2.67, "anions": ["8 O on 3 cations at 2.11 Å, -1.33 e", "8 O on 4 cations at 2.18 Å, -1.34 e"]}, "layers_of_cations_from_the_top": {"coordination": [5.4, 6.8, 6.9, 6.9, 6.8, 5.4], "bond_A": [2.08, 2.139, 2.146, 2.146, 2.139, 2.08], "bader_charge_e": [2.58, 2.66, 2.67, 2.67, 2.66, 2.58]}, "spacings_between_them_A": [2.256, 2.7, 2.303, 2.7, 2.255], "their_changes_from_the_crystal's_percent": [-2.5, 0.1, -0.4, 0.1, -2.5], "each_face's_anions_and_any_foreign_ones_inside": {"top": ["2 O on 2 cations at 1.98 Å, -1.22 e", "2 O on 4 cations at 2.22 Å, -1.37 e"], "bottom": ["2 O on 2 cations at 1.98 Å, -1.22 e", "2 O on 4 cations at 2.22 Å, -1.37 e"]}, "cell_A": [[5.123, 0.0, 0.0], [0.0, 5.211, 0.0], [0.0, 0.0, 28.2]], "fractional_positions": {"O": "0.0885 0.1673 0.7522; 0.5868 0.3471 0.7519; 0.0105 0.7303 0.6878; 0.5065 0.7687 0.6877; 0.4958 0.2455 0.6659; 0.9985 0.2526 0.6659; 0.8808 0.8765 0.6033; 0.3770 0.6287 0.6026; 0.3723 0.1261 0.5746; 0.8750 0.3794 0.5737; 0.0060 0.7603 0.5083; 0.5022 0.7369 0.5083; 0.0029 0.2368 0.4917; 0.4991 0.2603 0.4917; 0.6302 0.8792 0.4263; 0.1330 0.6259 0.4254; 0.1283 0.1285 0.3974; 0.6244 0.3763 0.3967; 0.5067 0.7524 0.3342; 0.0094 0.7453 0.3341; 0.9989 0.2685 0.3124; 0.4949 0.2302 0.3122; 0.9185 0.8468 0.2481; 0.4169 0.6672 0.2478", "Zr": "0.7667 0.0691 0.7182; 0.7520 0.5442 0.6364; 0.7482 0.0359 0.5409; 0.7569 0.5359 0.4591; 0.7532 0.0442 0.3636; 0.7385 0.5688 0.2818", "Hf": "0.2677 0.4375 0.7149; 0.2507 0.9557 0.6368; 0.2477 0.4613 0.5407; 0.2575 0.9613 0.4593; 0.2545 0.4556 0.3633; 0.2376 0.9373 0.2851"}}, "notes_on_the_results": {"doubts": ["It isn't the lowest form, as even at the crystal's own lattice a film that we count as having left this phase lies 0.34 J/m² lower in r²SCAN+rVV10."]}, "run_times": ["a crystal's r²SCAN+rVV10 relaxation in VASP, with steps from PET-MAD, 2 runs (12 to 24 atoms): 255 to 776 s each on 16 vCPUs (AMD EPYC).", "a search of the faces with the learned potential PET-MAD, 2 runs (36 atoms): 137 to 220 s each on 16 vCPUs (AMD EPYC).", "a film's r²SCAN+rVV10 relaxation in VASP, with steps from PET-MAD, 5 runs (36 atoms): 501 to 788 s each on 16 vCPUs (AMD EPYC, Intel Xeon).", "relaxations with the learned potential PET-MAD, 6 runs (36 atoms): 42 to 100 s each on 8 vCPUs (AMD EPYC, Intel Xeon).", "a film's single points in VASP, in r²SCAN+rVV10, r²SCAN, PBEsol and the LDA, with Bader's charges by critic2 (36 atoms): 593 s on 16 vCPUs (AMD EPYC).", "a film's one-shot HSE06 single point in VASP, after one in r²SCAN+rVV10 (36 atoms): 320 s on 16 vCPUs (Intel Xeon).", "a film's HSE06 single point in VASP, after one in r²SCAN+rVV10 (36 atoms): 2,491 s on 32 vCPUs (AMD EPYC).", "a crystal's single points in VASP, in r²SCAN+rVV10, r²SCAN, PBEsol and the LDA, with Bader's charges by critic2 (24 atoms): 262 s on 8 vCPUs (Intel Xeon).", "a crystal's one-shot HSE06 single point in VASP, after one in r²SCAN+rVV10, 2 runs (24 atoms): 183 to 281 s each on 16 vCPUs (AMD EPYC, Intel Xeon).", "a crystal's HSE06 single point in VASP, after one in r²SCAN+rVV10, 3 runs (12 to 24 atoms): 929 to 4,930 s each on 32 vCPUs (AMD EPYC).", "a crystal's single points in VASP, in r²SCAN+rVV10, r²SCAN, PBEsol and the LDA, with Bader's charges by critic2, 2 runs (12 to 24 atoms): 322 to 505 s each on 16 vCPUs (AMD EPYC).", "a crystal's one-shot HSE06 single point in VASP, after one in r²SCAN+rVV10 (12 atoms): 210 s on 8 vCPUs (AMD EPYC)."]}